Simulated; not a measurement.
{"formula": "AgZnInTe3", "space_group": "Cm", "property": "point defect", "of": {"defect": "N on Te's site", "site": ["Te", "2a", 0.1746, 0, 0.9364]}, "method": {"name": "DD-RSH-CAM supercell at one k-point, with the atoms held where r²SCAN+rVV10 left them after a search in PBEsol, and corrected for its size", "program": "VASP 6.6.1, with our DFT code for the band gap and the permittivities, and pydefect 0.10.1 for the correction", "known_error": "Four deep acceptors' levels were 0.4 to 1.2 eV deeper than measured."}, "notes": ["Only the nearest neighbours are listed, so longer bonds may be left out.", "A shallow level's depth isn't the hybrid's own, since the model takes its mass and permittivity from the study in r²SCAN.", "The remaining notes are on the crystal's structure and ground state.", "r²SCAN+rVV10 puts Cu's and Ag's filled d levels too high, so such a compound's gap is typically 0.6 to 1.1 eV too narrow, and can close.", "With spin–orbit coupling a gap in r²SCAN+rVV10 is usually too narrow, so it needn't be nearer the real one than the gap without."], "caution": "Some of these results are doubtful; see the notes after them.", "structure": {"cell": {"a": 14.823, "b": 4.45, "c": 6.367, "beta": 115.52}, "sites": [["Ag", "2a", 0, 0, 0], ["Zn", "2a", 0.3389, 0, 0.3382], ["In", "2a", 0.6688, 0, 0.6552], ["Te", "2a", 0.1746, 0, 0.9364], ["Te", "2a", 0.4945, 0, 0.2489], ["Te", "2a", 0.8377, 0, 0.5656]], "relaxed_in": "r²SCAN+rVV10", "starting_structure": "a calculated one, made by putting other elements into a structure from the Materials Project or the Crystallography Open Database and relaxing it with the learned potential PET-OMat"}, "values": {"host_band_gap_eV": 1.32, "stable_charges": [0, -1], "transition_levels": [{"charges": "0/-1", "above_valence_band_eV": 0.03, "below_conduction_band_eV": 1.29, "kind": "shallow acceptor"}]}, "ground_state": {"method": "r²SCAN+rVV10", "program": "our DFT code", "energy_above_hull_meV_per_atom": 14, "magnetic_order": "none"}, "notes_on_the_results": {"notes": ["Charges from +1 to −1 were calculated, in a supercell of 48 atoms whose images lie 10.9 Å apart. There, at one mean-value k-point, away from Γ, VASP relaxed ten defect structures with PBEsol, and then, with r²SCAN+rVV10, the best at each charge that the defect held. A relaxation stops, often at its first step in the second functional, once it is predicted to gain under 4 meV more in the first or 8 meV in the second, and that gain is counted. One that runs out of steps may have up to 50 meV left. The size correction (after Kumagai and Oba) uses a static permittivity of 11.3 to 12.0 by axis. Of three sites it is on the one that is lowest at a charge of −1, by 0.07 and 0.37 eV in PBEsol. Its other charges were started only there, and on another site its levels may differ.", "VASP then ran DD-RSH-CAM on two of the defect's structures and on the perfect cell, with the atoms held. Those are the states that were stable in r²SCAN or might become so, and the hybrid hasn't tested any other charge. The valence-band top is the perfect cell's highest level, moved by r²SCAN's step from its k-point to the true top, and the gap of 1.3 eV is DD-RSH-CAM's by our DFT code. These values leave out spin–orbit coupling, which narrows the ground state's gap by 0.12 eV. DD-RSH-CAM's share of exact exchange falls from 100% at short range to 11% at long range, which is the inverse of the crystal's electronic permittivity, and is half way between at 0.4 Å.", "As the Fermi level rises through the gap, the defect's charge goes from 0 to −1. (0/−1) is shallow: no deeper state of its hole was found, and a hydrogen-like model with a calculated band mass of 0.29 free-electron masses binds it by roughly 0.029 eV. No positive state was found to be stable in the gap.", "Counting from the valence-band top, the study from r²SCAN+rVV10's energies, in HSE06's gap of 1.0 eV, has (0/−1) shallow, about 0.029 eV from the valence-band top by a hydrogen-like model.", "At a charge of −1, it has 1 Zn at 1.97 Å, 2 In at 2.18 Å and 1 Ag at 2.27 Å, where Te had 1 Zn at 2.67 Å, 1 Ag at 2.79 Å and 2 In at 2.83 Å, and one Ag atom has moved 0.7 Å towards the defect's site.", "At a charge of 0, DD-RSH-CAM leaves a force of 0.8 eV/Å, net of any in the perfect cell, on an atom of a localised state that misses being stable by 0.18 eV, so that state might gain up to some tenths of an eV by relaxing."]}, "run_times": {"this_property": ["Our DFT code, r²SCAN DFPT permittivity and Born charges with their ground state (6 atoms, 192 k-points, further k-points of its own for the field's response): 6 s on one H100 GPU.", "Our DFT code, RPA@r²SCAN dielectric matrix at one q-point with its ground state (6 atoms, 4 k-points, 790 empty bands, 150 eV screening cutoff): 16 s on 16 vCPUs (AMD EPYC).", "Our DFT code, DD-RSH-CAM single point (6 atoms, 72 k-points): 1.7 min on 16 vCPUs (AMD EPYC).", "Our DFT code, DD-RSH-CAM's screened stand-in single point with band energies (6 atoms, 72 k-points, bands at 1 k-point): 94 s on 16 vCPUs (AMD EPYC).", "Our DFT code, r²SCAN single point, 2 runs (6 atoms): 9 s (48 k-points) and 20 s (192 k-points) on 4 vCPUs (AMD EPYC).", "Our DFT code, r²SCAN single point with band energies (6 atoms, 135 k-points, bands at 164 k-points): 15 s on 16 vCPUs (AMD EPYC).", "Our DFT code, r²SCAN single point with band energies, 2 runs (6 atoms, 135 k-points): 21 s (bands at 16 k-points) and 30 s (bands at 4 k-points) on 4 vCPUs (AMD EPYC).", "Our DFT code, HSE06 single point with band energies (6 atoms, 72 k-points, bands at 1 k-point): 72 s on 16 vCPUs (AMD EPYC).", "Our DFT code, HSE06 single point (6 atoms, 72 k-points): 63 s on 16 vCPUs (AMD EPYC).", "Our DFT code, r²SCAN DFPT Γ-point phonons, permittivity and Born charges with their ground state (6 atoms, 192 k-points, further k-points of its own for the field's response): 1.7 min on 16 vCPUs (AMD EPYC).", "pydefect, finite-size charge corrections, 10 runs: 2 to 3 s each on 4 vCPUs (AMD EPYC), summing to 26 s.", "Its runs, timed or not, include those on the perfect crystal, and the semilocal search for the defect's structures."]}}